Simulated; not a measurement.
{"formula": "USeS", "space_group": "Pnma", "property": "orbital make-up of the electronic states", "method": {"name": "r²SCAN, with Löwdin's projections of the states", "program": "our DFT code", "known_error": "In our tests on 61 crystals, our DFT code and VASP agreed within 0.05 eV on a centre and 1 point on a share nine times in ten, but another choice of orbitals often changes a share by 10 to 60% of itself, and typically moves a centre by 0.1 eV, or by 0.3 for an early metal's d and 0.7 for a metal's p."}, "notes": ["Our DFT code projects the states on free atoms' orbitals, made orthogonal by Löwdin's method, and our own script averages over energy, so counts and shares are approximate.", "A shell's centre is the mean energy of the middle 80% of its filled states, over all its element's atoms, and its marks are the means around their 10% and 90% points. Its count includes its share of the bonds, so a formally empty shell has one too.", "Energies are from the Fermi level, and states are counted down to −12 eV, or −17 for U 6d, Se 4p and S 3p. A shell may have gaps between its marks, so its centre is a mean and needn't be a level. Weight in a distant band can pull a mark far out, and the centre too.", "In reality the 5f states of U are much changed by spin–orbit coupling and by correlation, which are left out, so their figures are only a rough guide.", "Densities of states are of both spins, and are converged to about 5%, except beside narrow peaks and in dips. Those at the Fermi level are averaged over about 0.1 eV, so beside a steep edge they take in its tail.", "The rest of the states lies in shells that aren't named, such as most elements' outer s, or in no orbital, as between the atoms. Most metals' empty p shells aren't projected on, so their neighbours' counts and shares take in part of that weight.", "The d shell of U is wide enough to take in part of the neighbours' states, so its weight in the filled states and at the Fermi level can be too high.", "These states are calculated without spin–orbit coupling, which would split Se 4p.", "The remaining notes are on the crystal's structure and ground state.", "A partly filled 5f shell has several states in r²SCAN, and a calculation can end in one that is up to 0.1 eV per atom above the lowest, with another gap and another ranking of the magnetic orders.", "The ground state's moments on uranium are the spins alone, without the orbital moments that spin–orbit coupling brings. The real moments on uranium, and their order, may be quite different, or they may vanish.", "r²SCAN puts the filled 5f levels of uranium too high and the empty ones too low, which can close a gap, and then makes its magnetic order unreliable.", "r²SCAN can give a metal moments that are too large, or that the real one lacks, and can choose the wrong order."], "caution": "The crystal's structure or ground state is in some doubt; see the notes after the results.", "values": {"filled_shells": {"U 6d": {"electrons_per_atom": 2.3, "centre_eV": null, "lower_mark_eV": null, "upper_mark_eV": -2.0}, "U 5f": {"electrons_per_atom": 2.9, "centre_eV": -1.08, "lower_mark_eV": -3.0, "upper_mark_eV": -0.5}, "Se 4p": {"electrons_per_atom": 4.4, "centre_eV": -2.8, "lower_mark_eV": -4.8, "upper_mark_eV": -1.2}, "S 3p": {"electrons_per_atom": 4.3, "centre_eV": -3.42, "lower_mark_eV": -5.1, "upper_mark_eV": -1.4}}, "states_at_the_fermi_level_per_eV_per_atom": 0.016, "mean_states_per_eV_per_atom_in_ranges_from_the_fermi_level": {"−1.5 to 0 eV": 0.75, "−0.3 to 0 eV": 0.051, "0 to 0.3 eV": 0.58, "0 to 1.5 eV": 1.38}, "shares_at_the_fermi_level_percent": {"U 5f": 85, "Se 4p": 8, "S 3p": 3, "U 6d": 2, "the rest": 1}, "states_at_the_fermi_level_per_eV_per_atom_of_its_element": {"U 6d": 0.001, "U 5f": 0.041, "Se 4p": 0.004, "S 3p": 0.002}}, "structure": {"cell": {"a": 7.383, "b": 4.183, "c": 8.667}, "sites": [["U", "4c", 0.2309, 0.25, 0.1245], ["Se", "4c", 0.4698, 0.25, 0.835], ["S", "4c", 0.3563, 0.25, 0.432]], "relaxed_in": "r²SCAN", "starting_structure": "a calculated one from the Materials Project"}, "ground_state": {"method": "r²SCAN", "program": "our DFT code", "energy_above_hull_meV_per_atom": 0, "magnetic_order": "ferromagnetic", "kind_of_order_is_decided_in_this_method": false}, "notes_on_the_results": {"notes": ["Part of U 6d lies far down, among the s bands, which pull its lower mark down to −12.9 eV, and can pull its centre too, which comes out at −5.04 eV, so neither is given as a value.", "Within 1.5 eV of the Fermi level the density of states, per eV and atom and averaged over about 0.1 eV, is highest (2.78) at +1.30 eV. Within 1.5 eV of the Fermi level it is lowest (0.012) at −0.05 eV.", "The remaining notes are on the crystal's structure and ground state.", "Learned potentials relaxed some other structures of this formula and put them higher, and DFT didn't calculate them, so one may still be lower.", "The magnetic order is undecided, since the lowest states are too close to rank with confidence.", "The gap depends on the order: in r²SCAN and on the same k-points, another state, with opposed spins and no net moment, has a gap of 0.21 eV.", "The ground state's bands, in r²SCAN, touch or overlap only slightly, and that functional can close a real gap.", "Spin–orbit coupling takes the ground state's density of states at the Fermi level from 0.02 to 0.06 per eV per atom."]}, "run_times": {"this_property": ["Our DFT code, r²SCAN single point with density of states (12 atoms, 180 k-points, 1,152-point k-mesh for the density of states, spin-polarised): 87 s on 16 vCPUs (AMD EPYC)."]}}